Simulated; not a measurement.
{"formula": "Sc4Sb2TeSe", "space_group": "P2/m", "property": "relaxed structure and formation energy", "method": {"name": "r²SCAN", "program": "dft", "known_error": "On compounds other than oxides and halides in our tests, it missed measured formation enthalpies by 0.06 eV per atom and volumes by 1.6% on average. Its competing phases and elements may have used any of our builds. Put on one zero, their energies agreed within 0.13 meV per atom in nine of ten, but about one magnetic run in fifty ended in another state."}, "notes": ["A learned potential took the relaxation's first steps, and DFT finished it. No distortion of lower symmetry was looked for, except any that an order of spins or orbitals brings, so the crystal may be unstable against one.", "The values with spin–orbit coupling rest on a further run, with no atom moved. All the others leave it out.", "The hull is built from a list of measured and predicted phases of these elements, in the same method. Most of those were relaxed by a learned potential and then loosely by DFT, which in a few left the potential's cell as it was.", "In our tests the cohesive energies of 22 transition metals missed by 0.4 eV per atom on average, and a compound carries its elements' errors in proportion.", "The states at the Fermi level are averaged over about 0.1 eV.", "A label such as Sc1 counts that element's sites, in the structure's order.", "Our list of phases has no other structure of this formula, so none was compared."], "structure": {"cell": {"a": 7.089, "b": 4.086, "c": 7.095, "beta": 109.41}, "sites": [["Sc", "2m", 0.2469, 0, 0.7384], ["Sc", "2n", 0.2537, 0.5, 0.2608], ["Sb", "1a", 0, 0, 0], ["Sb", "1f", 0, 0.5, 0.5], ["Te", "1e", 0.5, 0.5, 0], ["Se", "1g", 0.5, 0, 0.5]], "relaxed_in": "r²SCAN", "before_relaxation": {"source": "a calculated one from the Alexandria database", "space_group": "P2/m", "cell": {"a": 7.095, "b": 4.092, "c": 7.11, "beta": 109.43}, "sites": [["Sc", "2m", 0.2486, 0, 0.738], ["Sc", "2n", 0.2561, 0.5, 0.2626], ["Sb", "1a", 0, 0, 0], ["Sb", "1f", 0, 0.5, 0.5], ["Te", "1e", 0.5, 0.5, 0], ["Se", "1g", 0.5, 0, 0.5]]}}, "values": {"formation_energy_eV_per_atom": -1.33, "energy_above_hull_meV_per_atom": 52, "cohesive_energy_eV_per_atom": 4.58, "band_gap_eV": 0.0, "states_at_fermi_level_per_eV_per_atom": 0.5, "unenhanced_sommerfeld_coefficient_mJ_per_K2_per_mol_of_atoms": 1.18, "density_g_per_cm3": 5.4, "volume_Å3_per_atom": 24.23, "magnetic_order": "none", "formation_energy_with_spin_orbit_eV_per_atom": -1.327, "band_gap_with_spin_orbit_eV": 0.0, "states_at_fermi_level_with_spin_orbit_per_eV_per_atom": 0.5, "dimensions_of_bonding": 3, "is_polar": false, "nearest_neighbours_Å": {"Sc–Sb": 2.85, "Sc–Se": 2.85, "Sc–Te": 2.94}, "neighbours": {"Sc1": "1 Se at 2.85 Å, 3 Sb (2 at 2.85 and 1 at 2.94 Å) and 2 Te at 2.94 Å", "Sc2": "2 Se at 2.85 Å, 3 Sb (1 at 2.85 and 2 at 2.94 Å) and 1 Te at 2.94 Å", "Sb1": "6 Sc at 2.94 Å [octahedron]", "Sb2": "6 Sc at 2.85 Å [octahedron]", "Te": "6 Sc at 2.94 Å [TeSc₆ octahedron]", "Se": "6 Sc at 2.85 Å [SeSc₆ octahedron]"}, "shortest_distances_of_other_pairs_Å": {"Sc–Sc": 3.97}, "lowest_mixture_of_other_formulas": [{"formula": "Sc2SbSe", "space_group": "Pnma", "share_of_atoms": 0.5, "formation_energy_eV_per_atom": -1.494, "structure_is_by_analogy": true}, {"formula": "Sc2SbTe", "space_group": "P6_3/mmc", "share_of_atoms": 0.5, "formation_energy_eV_per_atom": -1.27, "structure_is_by_analogy": true}], "energy_above_that_mixture_meV_per_atom": 52}, "notes_on_the_results": {"notes": ["Through its 2 Te and 1 Se, Sc1 shares edges with 3 Sc, and corners with 9 Sc (Sc–Se/Te–Sc 88 to 180°). Through its 1 Te and 2 Se, Sc2 shares edges with 3 Sc, and corners with 9 Sc (Sc–Se/Te–Sc 88 to 180°). That count leaves out Sb.", "The formation energy is relative to hcp Sc (ferromagnetic in r²SCAN, unlike the real metal; the moments lower that metal by about 40 meV per Sc atom), rhombohedral Sb, trigonal Te and trigonal Se.", "No lower state came from starting with parallel spins."]}, "run_times": {"relaxation_and_ground_state": ["The learned potential PET-MAD, first guess at the structure, which DFT may not use (8 atoms): 12 s on 4 vCPUs (AMD EPYC).", "r²SCAN single point, 4 runs (8 atoms): from 15 s (54 k-points, spin-polarised) to 26 s (168 k-points, spin-polarised, light settings) on 4 vCPUs (AMD EPYC), summing to 78 s.", "r²SCAN single point (8 atoms, 432 k-points): 11 s on 16 vCPUs (AMD EPYC).", "r²SCAN relaxation (8 atoms, 224 k-points, 4 steps): 11 s on 16 vCPUs (AMD EPYC).", "r²SCAN single point with band energies (8 atoms, 240 k-points, bands at 298 k-points): 11 s on 16 vCPUs (AMD EPYC).", "r²SCAN single point with density of states (8 atoms, 96 k-points, 768-point k-mesh for the density of states): 11 s on 16 vCPUs (AMD EPYC).", "r²SCAN+SOC single point with density of states (8 atoms, 96 k-points, 768-point k-mesh for the density of states): 33 s on 16 vCPUs (AMD EPYC).", "Together these used 27 vCPU-minutes."]}}